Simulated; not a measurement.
{"formula": "CaAuP", "space_group": "P6_3/mmc", "property": "electron–phonon coupling and superconductivity", "method": {"name": "An attempt at harmonic phonons and their coupling to the electrons by linear response in r²SCAN, without spin–orbit coupling, and then at the isotropic Eliashberg equations, with an assumed μ* of 0.13, the conventional value (arXiv:cond-mat/9604124), which we take at the phonons' root mean square energy", "program": "dft"}, "notes": ["The DFT code relaxed the crystal again in r²SCAN, where its volume is the same. Linear response gave its harmonic phonons and their coupling to the electrons, on a mesh that stands for a supercell 13 Å wide. The electrons' smearing of 0.4 eV, with which the phonons were calculated, can hide a weak charge-density wave. For the sums over the Fermi surface, the phonons and their coupling were interpolated onto a much denser mesh.", "Spin–orbit coupling is left out, which may matter with Au."], "caution": "Some of these results are doubtful; see the notes after them.", "values": {"electron_phonon_coupling_lambda": null, "superconducting_temperature_K": null}, "structure": {"cell": {"a": 4.263, "c": 7.927}, "sites": [["Ca", "2a", 0, 0, 0], ["Au", "2c", "1/3", "2/3", 0.25], ["P", "2d", "1/3", "2/3", 0.75]], "relaxed_in": "r²SCAN", "starting_structure": "a measured one from the Crystallography Open Database"}, "ground_state": {"method": "r²SCAN", "program": "dft", "energy_above_hull_meV_per_atom": 0, "magnetic_order": "none"}, "notes_on_the_results": {"notes": ["No value is given. It is a semimetal or a poor metal, with a plasma energy of 1.2 eV in r²SCAN, whose few carriers depend too much on the functional and the mesh.", "The run's numbers follow all the same. They may be far off.", "Coupling: λ = 0.08, with 0.04 states per eV per atom at r²SCAN's Fermi level. The density of states is averaged over much less than 0.1 eV, and a mean over that range differs from it. The phonons that couple have a logarithmic mean of 14.4 meV and a root mean square of 19.1 meV, so λ⟨ω²⟩ = 28 meV². That product goes inversely as the mass of the atoms that move, so it weighs light atoms most, and compares the strength of scattering only between crystals of like masses. The highest phonon is 41.9 meV.", "Phonons under 15.9 meV give half of λ. By wavevector, the 3% of the zone that couples most strongly gives half. The three lowest of the 18 branches give 17%. By the atoms that move, Ca gives 0.02, Au gives 0.02 and P gives 0.04.", "Transition: the isotropic Eliashberg equations give none down to 0.1 K with an assumed repulsion of μ* = 0.13, or even 0.10.", "The coupling makes the electrons 1 + λ = 1.08 times as heavy, and with that their heat capacity over the temperature is γ = 0.30 mJ/(mol K²) per formula unit. The bands alone give a plasma energy of E = 1.2 eV and a Fermi speed of v = 0.55 × 10⁶ m/s, in the mean over directions. With no isotropic transition, no gap, penetration depth or coherence length is given.", "With an eighth of the points on the mesh for the Fermi surface, λ comes out 56% lower. The density of states on the mesh for the Fermi surface is 8% above the converged one, so λ is probably about as much too high. The figure that is given for the states at the Fermi level is the converged one, and not the mesh's. The phonons' own mesh wasn't refined. At q = (0.5, 0, 0) and q = (0.5, 0, 0.5) in the reciprocal axes of the cell that is given, where a distortion would double the primitive cell, the phonons are merely interpolated, so an instability there could be missed."], "on_the_method": {"known_error": "In our tests on 39 superconductors it gave 0.3 to 5.5 times the measured transition temperature, and typically 1.3 times, on 20 its λ was typically 1.5 times the value inferred from experiment, and a few metals that hardly superconduct, or don't, got transitions of up to 12 K. Those runs had passed the checks that this one failed."}}, "run_times": {"this_property": ["r²SCAN single point, 2 runs (6 atoms): 5 s (81 k-points) and 11 s (1,008 k-points) on 4 vCPUs (AMD EPYC).", "r²SCAN relaxation, 2 runs (6 atoms, 3 steps): 6 s (196 k-points) and 9 s (405 k-points) on 4 vCPUs (AMD EPYC).", "r²SCAN DFPT electron–phonon coupling with its ground state, Boltzmann resistivity and Eliashberg equations (6 atoms, 486 k-points, 18-point q-mesh, 9,216-point fine k- and q-mesh): 20 min on 60 vCPUs (Intel Xeon).", "Together these used 20 vCPU-hours."]}}